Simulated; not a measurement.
{"formula": "Ba2Pa(SH)S4", "space_group": "Cmc2_1", "property": "electric field gradients and quadrupole couplings", "method": {"name": "r²SCAN+rVV10", "program": "dft", "known_error": "In our tests on 74 crystals, 83 quadrupole couplings of various elements lay typically 10% from the measured ones, and within 25% four times in five, though small ones can be far off."}, "notes": ["The gradients are for atoms at rest. Vzz is the tensor's principal value of largest size. A coupling is the size of eQVzz/h, for the isotope's tabulated quadrupole moment Q (Stone, IAEA, INDC(NDS)-0833, 2021). A site's number counts its element's sites in the structure's order. The gradients are calculated with harder PAW data than usual, which can change the gradients at elements other than Pa by about a tenth.", "Spin–orbit coupling is left out, which can move the gradients at and beside Pa. In our tests it moved some heavy elements' by next to nothing, and Bi's in Bi₂Se₃ by over half.", "Our tests had no ²H.", "The remaining notes are on the crystal's structure and ground state.", "Few compounds of Pa have been made, so a missing competing phase is likelier than usual.", "The gap in r²SCAN+rVV10 is typically 20 to 30% too narrow, by our tests.", "With spin–orbit coupling a gap in r²SCAN+rVV10 is usually too narrow, so it needn't be nearer the real one than the gap without."], "caution": "Some of these results are doubtful; see the notes after them.", "structure": {"cell": {"a": 4.21, "b": 17.196, "c": 12.63}, "sites": [["Ba", "4a", 0, 0.1176, 0], ["Ba", "4a", 0, 0.1231, 0.3495], ["Pa", "4a", 0, 0.1821, 0.6718], ["H", "4a", 0, 0.47, 0.3217], ["S", "4a", 0, 0.0388, 0.6678], ["S", "4a", 0, 0.3062, 0.033], ["S", "4a", 0, 0.3093, 0.3114], ["S", "4a", 0, 0.335, 0.6734], ["S", "4a", 0, 0.4976, 0.9195]], "relaxed_in": "r²SCAN+rVV10", "starting_structure": "a calculated one from the Alexandria database"}, "values": {"sites": {"Ba1": {"Vzz_1e21_V_per_m2": 6.59, "asymmetry": 0.86, "isotope": "137Ba", "quadrupole_coupling_size_MHz": 37.6, "highest_NQR_line_MHz": 21.0}, "Ba2": {"Vzz_1e21_V_per_m2": 7.89, "asymmetry": 0.53, "isotope": "137Ba", "quadrupole_coupling_size_MHz": 45.0, "highest_NQR_line_MHz": 23.5}, "Pa": {"Vzz_1e21_V_per_m2": 32.4, "asymmetry": 0.67, "Vzz_axis": "along c"}, "H": {"Vzz_1e21_V_per_m2": 1.96, "asymmetry": 0.02, "isotope": "2H", "quadrupole_coupling_size_MHz": 0.135, "highest_NQR_line_MHz": 0.102}, "S1": {"Vzz_1e21_V_per_m2": 2.71, "asymmetry": 0.87, "isotope": "33S", "quadrupole_coupling_size_MHz": 4.54, "highest_NQR_line_MHz": 2.54}, "S2": {"Vzz_1e21_V_per_m2": -2.8, "asymmetry": 0.37, "isotope": "33S", "quadrupole_coupling_size_MHz": 4.7, "highest_NQR_line_MHz": 2.41}, "S3": {"Vzz_1e21_V_per_m2": -2.86, "asymmetry": 0.33, "isotope": "33S", "quadrupole_coupling_size_MHz": 4.8, "highest_NQR_line_MHz": 2.44}, "S4": {"Vzz_1e21_V_per_m2": 0.98, "asymmetry": 0.48, "isotope": "33S", "quadrupole_coupling_size_MHz": 1.65, "highest_NQR_line_MHz": 0.855}, "S5": {"Vzz_1e21_V_per_m2": 15.3, "asymmetry": 0.09, "isotope": "33S", "quadrupole_coupling_size_MHz": 25.6, "highest_NQR_line_MHz": 12.8}}}, "ground_state": {"method": "r²SCAN+rVV10", "program": "dft", "energy_above_hull_meV_per_atom": 18, "magnetic_order": "none"}, "notes_on_the_results": {"notes": ["Where the asymmetry is near 1, Vzz's sign and axis say little.", "The remaining notes are on the crystal's structure and ground state.", "The crystal's relaxation moved far from the starting structure."]}, "run_times": {"this_property": ["r²SCAN+rVV10 single point with electric field gradients (18 atoms, 120 k-points, 800 eV cutoff): 59 s on 16 vCPUs (Intel Xeon)."]}}